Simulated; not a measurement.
{"formula": "TaSb2", "space_group": "I4/mcm", "property": "Mössbauer parameters", "of": {"nucleus": "121Sb"}, "method": {"name": "r²SCAN", "program": "dft", "known_error": "In our tests its isomer shifts missed 16 measured ones by 0.5 mm/s on average, and its quadrupole couplings missed 83 measured ones of various elements, three of them Sb's, by 10% in the median."}, "notes": ["The parameters are for atoms at rest. Velocities are for the γ ray of 37.13 keV. The coupling is eQVzz, for the ground level's tabulated quadrupole moment Q of −543 mb (Stone, IAEA, INDC(NDS)-0833, 2021).", "The isomer shift is against InSb, from the density at the nucleus by a straight line that is fitted to the measured shifts of 16 sites. In our tests that line put InSb itself at +0.47 mm/s, and not at zero. How well it ranks similar crystals hasn't been tested.", "Spin–orbit coupling is left out, which can move the gradients at and beside Ta and Sb. In our tests it moved some heavy elements' by next to nothing, and Bi's in Bi₂Se₃ by over half.", "Where the asymmetry is near 1, the signs and Vzz's axis say little."], "values": {"sites": {"Sb": {"isomer_shift_mm_per_s": 0.19, "quadrupole_coupling_mm_per_s": -4.96, "Vzz_1e21_V_per_m2": 11.3, "asymmetry": 0.9, "Vzz_axis": "at right angles to c (towards a neighbouring Sb)"}}}, "structure": {"cell": {"a": 6.731, "c": 5.844}, "sites": [["Ta", "4a", 0, 0, 0.25], ["Sb", "8h", 0.1515, 0.6515, 0]], "relaxed_in": "r²SCAN", "starting_structure": "a calculated one from the Alexandria database"}, "ground_state": {"method": "r²SCAN", "program": "dft", "energy_above_hull_meV_per_atom": 115, "magnetic_order": "none"}, "notes_on_the_results": {"notes": ["By Löwdin's projections, Sb's valence shell holds 1.62 s and 3.36 p electrons, of which the p orbital along the axis of Vzz holds 1.03 electrons, and the two across it 1.16 each on average. These counts move charge from anions to cations, so they compare only between sites with like neighbours, and to about 0.03 electron. In our tests an imbalance of under 0.2 electron followed the gradient poorly. In a few test crystals an s electron was worth about −19 mm/s of shift, and a p electron +1.", "The remaining notes are on the crystal's structure and ground state.", "The crystal lies 115 meV per atom above another structure of this formula, one from the Materials Project in space group C2/m."]}, "run_times": {"this_property": ["r²SCAN single point with electric field gradients (6 atoms, 2,916 k-points): 9 s on 16 vCPUs (Intel Xeon).", "r²SCAN single point with electric field gradients (6 atoms, 1,372 k-points): 26 s on 4 vCPUs (Intel Xeon).", "r²SCAN single point (6 atoms, 9×9×9 k-mesh): 22 s on 4 vCPUs (Intel Xeon).", "Together these used 5.6 vCPU-minutes."]}}